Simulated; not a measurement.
{"formula": "RbGeSbBr6", "space_group": "P312", "property": "Mössbauer parameters", "of": {"nucleus": "121Sb"}, "method": {"name": "r²SCAN+rVV10", "program": "dft", "known_error": "In our tests its isomer shifts missed 16 measured ones by 0.5 mm/s on average, and its quadrupole couplings missed 83 measured ones of various elements, three of them Sb's, by 10% in the median."}, "notes": ["The parameters are for atoms at rest. Velocities are for the γ ray of 37.13 keV. The coupling is eQVzz, for the ground level's tabulated quadrupole moment Q of −543 mb (Stone, IAEA, INDC(NDS)-0833, 2021).", "The isomer shift is against InSb, from the density at the nucleus by a straight line that is fitted to the measured shifts of 16 sites. In our tests that line put InSb itself at +0.47 mm/s, and not at zero. How well it ranks similar crystals hasn't been tested.", "Spin–orbit coupling is left out, which can move the gradients at and beside Sb. In our tests it moved some heavy elements' by next to nothing, and Bi's in Bi₂Se₃ by over half.", "The remaining notes are on the crystal's structure and ground state.", "The gap of a halide in r²SCAN+rVV10 is typically 25 to 35% too narrow, by our tests.", "With spin–orbit coupling a gap in r²SCAN+rVV10 is usually too narrow, so it needn't be nearer the real one than the gap without."], "values": {"sites": {"Sb": {"isomer_shift_mm_per_s": -9.89, "quadrupole_coupling_mm_per_s": 0.16, "Vzz_1e21_V_per_m2": -0.37, "asymmetry": 0, "Vzz_axis": "along c"}}}, "structure": {"cell": {"a": 7.227, "c": 7.264}, "sites": [["Rb", "1a", 0, 0, 0], ["Ge", "1d", "1/3", "2/3", 0.5], ["Sb", "1f", "2/3", "1/3", 0.5], ["Br", "6l", 0.001, 0.3766, 0.2718]], "relaxed_in": "r²SCAN+rVV10", "starting_structure": "a calculated one from the Alexandria database"}, "ground_state": {"method": "r²SCAN+rVV10", "program": "dft", "energy_above_hull_meV_per_atom": 50, "magnetic_order": "none"}, "notes_on_the_results": {"notes": ["By Löwdin's projections, Sb's valence shell holds 1.98 s and 2.08 p electrons, of which the p orbital along the axis of Vzz holds 0.69 electrons, and the two across it 0.69 each on average. These counts move charge from anions to cations, so they compare only between sites with like neighbours, and to about 0.03 electron. In our tests an imbalance of under 0.2 electron followed the gradient poorly. In a few test crystals an s electron was worth about −19 mm/s of shift, and a p electron +1."]}, "run_times": {"this_property": ["r²SCAN+rVV10 single point with electric field gradients (9 atoms, 5×5×5 k-mesh): 9 s on 4 vCPUs (AMD EPYC).", "r²SCAN+rVV10 single point (9 atoms, 5×5×5 k-mesh): 32 s on 4 vCPUs (Intel Xeon).", "Together these used 2.7 vCPU-minutes."]}}